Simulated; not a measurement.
{"series": "A free film of a compound in the phase antipolar orthorhombic (Pbca) with (001) faces, 6 layers of cations thick, with its lattice free, bare", "what_changes": "the compound", "about": "These values are gathered from the members' own records, and the series may have further members that aren't given here. A pair of members is compared in the methods that have both. The methods disagree on it if two put it in opposite orders, each by more than any stated margin, and it's otherwise too close to tell if one is within that margin. Signs are counted likewise. A percentage is null where the mean size is within the margin. Agreement between methods doesn't show that they're right.", "quantities": [{"quantity": "the mean surface energy of its two faces, in J/m²", "methods_and_checks": ["Single points, in VASP unless another code is named, on r²SCAN+rVV10 structures that the learned potential PET-MAD searched, at 0 K with static nuclei. One-shot HSE06 is HSE06's energy and levels on r²SCAN+rVV10's orbitals, without self-consistency. r²SCAN+rVV10's bare surface energies, as means over Wulff shapes, against 17 measured on oxides, nearly all by calorimetry on powders: 28% off on average (our mark is 25%), and 7 are too large in size; the changes between them are 79% off (mark 50%), and 37 of 49 go the right way. This missed our marks. The measurements disagree too: monoclinic ZrO2 has 3.45 J/m² by its heat of solution (Radha et al., 2009), and 1.93 by that of adsorbing water (Drazin and Castro, 2015). r²SCAN+rVV10's shifts of the outer atoms, against 18 from diffraction on TiO2, Al2O3, MgO and ZnO: 64% off on average (our mark is 40%), and 12 are too large in size; 16 of 18 have the right sign. This missed our marks. A search with twice the effort, from another seed, found a lower form, by over 0.02 J/m², in 0 of 40 bare films that keep their phase. The largest gain was 0.00 J/m², or 0% of their mean surface energy. The records give the forms so found, but a film with no such start may have missed as much."], "members": [{"member": "HfO2", "note": "It was cut through a plane of cations, which left at least one face grooved or stepped, with its outer plane only partly filled. Its layers here are equal groups of cations in order of their heights as cut, and one may span two planes. It isn't the lowest form, as even at the crystal's own lattice a film that we count as having left this phase lies 0.15 J/m² lower in r²SCAN+rVV10.", "r²SCAN+rVV10": 2.2, "r²SCAN": 1.918, "PBEsol": 1.762, "LDA": 2.005, "one-shot HSE06": 1.749}, {"member": "ZrO2", "note": "It was cut through a plane of cations, which left at least one face grooved or stepped, with its outer plane only partly filled. Its layers here are equal groups of cations in order of their heights as cut, and one may span two planes. It isn't the lowest form, as even at the crystal's own lattice a film that we count as having left this phase lies 0.15 J/m² lower in r²SCAN+rVV10.", "r²SCAN+rVV10": 1.962, "r²SCAN": 1.7, "PBEsol": 1.557, "LDA": 1.803, "one-shot HSE06": 1.569}, {"member": "Hf0.5Zr0.5O2", "note": "It was cut through a plane of cations, which left at least one face grooved or stepped, with its outer plane only partly filled. Its layers here are equal groups of cations in order of their heights as cut, and one may span two planes. It isn't the lowest form, as even at the crystal's own lattice a film that we count as having left this phase lies 0.15 J/m² lower in r²SCAN+rVV10.", "r²SCAN+rVV10": 2.074, "r²SCAN": 1.802, "PBEsol": 1.655, "LDA": 1.899, "one-shot HSE06": 1.656}], "agreement": {"margin": 0.02, "all methods": {"on_each_member's_sign": {"agree": 3, "disagree": 0}, "on_each_pair's_order": {"agree": 3, "disagree": 0}}, "r²SCAN against r²SCAN+rVV10": {"on_each_member's_sign": {"agree": 3, "disagree": 0}, "on_each_pair's_order": {"agree": 3, "disagree": 0}, "mean_difference": -0.272, "mean_absolute_difference_as_percent_of_the_mean_size": 13.1, "mean_absolute_difference_in_changes_between_members_as_percent_of_their_mean_size": 8.4}, "PBEsol against r²SCAN+rVV10": {"on_each_member's_sign": {"agree": 3, "disagree": 0}, "on_each_pair's_order": {"agree": 3, "disagree": 0}, "mean_difference": -0.421, "mean_absolute_difference_as_percent_of_the_mean_size": 20.2, "mean_absolute_difference_in_changes_between_members_as_percent_of_their_mean_size": 13.9}, "LDA against r²SCAN+rVV10": {"on_each_member's_sign": {"agree": 3, "disagree": 0}, "on_each_pair's_order": {"agree": 3, "disagree": 0}, "mean_difference": -0.176, "mean_absolute_difference_as_percent_of_the_mean_size": 8.5, "mean_absolute_difference_in_changes_between_members_as_percent_of_their_mean_size": 15.1}, "one-shot HSE06 against r²SCAN+rVV10": {"on_each_member's_sign": {"agree": 3, "disagree": 0}, "on_each_pair's_order": {"agree": 3, "disagree": 0}, "mean_difference": -0.421, "mean_absolute_difference_as_percent_of_the_mean_size": 20.2, "mean_absolute_difference_in_changes_between_members_as_percent_of_their_mean_size": 24.4}}}, {"quantity": "the film's energy over the compound's usual crystal, in meV per cation", "methods_and_checks": ["Single points, in VASP unless another code is named, on r²SCAN+rVV10 structures that the learned potential PET-MAD searched, at 0 K with static nuclei. One-shot HSE06 is HSE06's energy and levels on r²SCAN+rVV10's orbitals, without self-consistency. r²SCAN+rVV10's bare surface energies, as means over Wulff shapes, against 17 measured on oxides, nearly all by calorimetry on powders: 28% off on average (our mark is 25%), and 7 are too large in size; the changes between them are 79% off (mark 50%), and 37 of 49 go the right way. This missed our marks. The measurements disagree too: monoclinic ZrO2 has 3.45 J/m² by its heat of solution (Radha et al., 2009), and 1.93 by that of adsorbing water (Drazin and Castro, 2015). r²SCAN+rVV10's shifts of the outer atoms, against 18 from diffraction on TiO2, Al2O3, MgO and ZnO: 64% off on average (our mark is 40%), and 12 are too large in size; 16 of 18 have the right sign. This missed our marks. A search with twice the effort, from another seed, found a lower form, by over 0.02 J/m², in 0 of 40 bare films that keep their phase. The largest gain was 0.00 J/m², or 0% of their mean surface energy. The records give the forms so found, but a film with no such start may have missed as much."], "members": [{"member": "HfO2", "note": "It was cut through a plane of cations, which left at least one face grooved or stepped, with its outer plane only partly filled. Its layers here are equal groups of cations in order of their heights as cut, and one may span two planes. It isn't the lowest form, as even at the crystal's own lattice a film that we count as having left this phase lies 0.15 J/m² lower in r²SCAN+rVV10.", "r²SCAN+rVV10": 619.4, "r²SCAN": 563.2, "PBEsol": 519.1, "LDA": 571.4, "one-shot HSE06": 530.3}, {"member": "ZrO2", "note": "It was cut through a plane of cations, which left at least one face grooved or stepped, with its outer plane only partly filled. Its layers here are equal groups of cations in order of their heights as cut, and one may span two planes. It isn't the lowest form, as even at the crystal's own lattice a film that we count as having left this phase lies 0.15 J/m² lower in r²SCAN+rVV10.", "r²SCAN+rVV10": 561.8, "r²SCAN": 508.4, "PBEsol": 470.2, "LDA": 523.5, "one-shot HSE06": 486.8}, {"member": "Hf0.5Zr0.5O2", "note": "It was cut through a plane of cations, which left at least one face grooved or stepped, with its outer plane only partly filled. Its layers here are equal groups of cations in order of their heights as cut, and one may span two planes. It isn't the lowest form, as even at the crystal's own lattice a film that we count as having left this phase lies 0.15 J/m² lower in r²SCAN+rVV10.", "r²SCAN+rVV10": 588.5, "r²SCAN": 533.5, "PBEsol": 493.0, "LDA": 545.9, "one-shot HSE06": 507.5}], "agreement": {"margin": 3.0, "all methods": {"on_each_member's_sign": {"agree": 3, "disagree": 0}, "on_each_pair's_order": {"agree": 3, "disagree": 0}}, "r²SCAN against r²SCAN+rVV10": {"on_each_member's_sign": {"agree": 3, "disagree": 0}, "on_each_pair's_order": {"agree": 3, "disagree": 0}, "mean_difference": -54.9, "mean_absolute_difference_as_percent_of_the_mean_size": 9.3, "mean_absolute_difference_in_changes_between_members_as_percent_of_their_mean_size": 4.9}, "PBEsol against r²SCAN+rVV10": {"on_each_member's_sign": {"agree": 3, "disagree": 0}, "on_each_pair's_order": {"agree": 3, "disagree": 0}, "mean_difference": -95.8, "mean_absolute_difference_as_percent_of_the_mean_size": 16.2, "mean_absolute_difference_in_changes_between_members_as_percent_of_their_mean_size": 15.1}, "LDA against r²SCAN+rVV10": {"on_each_member's_sign": {"agree": 3, "disagree": 0}, "on_each_pair's_order": {"agree": 3, "disagree": 0}, "mean_difference": -43.0, "mean_absolute_difference_as_percent_of_the_mean_size": 7.3, "mean_absolute_difference_in_changes_between_members_as_percent_of_their_mean_size": 16.8}, "one-shot HSE06 against r²SCAN+rVV10": {"on_each_member's_sign": {"agree": 3, "disagree": 0}, "on_each_pair's_order": {"agree": 3, "disagree": 0}, "mean_difference": -81.7, "mean_absolute_difference_as_percent_of_the_mean_size": 13.8, "mean_absolute_difference_in_changes_between_members_as_percent_of_their_mean_size": 24.5}}}, {"quantity": "the film's gap, in eV", "methods_and_checks": ["Single points, in VASP unless another code is named, on r²SCAN+rVV10 structures that the learned potential PET-MAD searched, at 0 K with static nuclei. One-shot HSE06 is HSE06's energy and levels on r²SCAN+rVV10's orbitals, without self-consistency. The crystals' ionisation energies in HSE06, one-shot or self-consistent, against 9 from photoemission on oxides and GaN: 7% off on average (our mark is 10%), and 3 are too large in size; the changes between them are 71% off (mark 50%), and 24 of 27 go the right way. This missed our marks. A search with twice the effort, from another seed, found a lower form, by over 0.02 J/m², in 0 of 40 bare films that keep their phase. The largest gain was 0.00 J/m², or 0% of their mean surface energy. The records give the forms so found, but a film with no such start may have missed as much. One-shot gaps are wider than self-consistent ones by 10% in TiO2, 32% in CeO2, and within 5% of them in our other compounds that had both."], "members": [{"member": "HfO2", "note": "It was cut through a plane of cations, which left at least one face grooved or stepped, with its outer plane only partly filled. Its layers here are equal groups of cations in order of their heights as cut, and one may span two planes. It isn't the lowest form, as even at the crystal's own lattice a film that we count as having left this phase lies 0.15 J/m² lower in r²SCAN+rVV10.", "r²SCAN+rVV10": 4.03, "one-shot HSE06": 5.22}, {"member": "ZrO2", "note": "It was cut through a plane of cations, which left at least one face grooved or stepped, with its outer plane only partly filled. Its layers here are equal groups of cations in order of their heights as cut, and one may span two planes. It isn't the lowest form, as even at the crystal's own lattice a film that we count as having left this phase lies 0.15 J/m² lower in r²SCAN+rVV10.", "r²SCAN+rVV10": 3.77, "one-shot HSE06": 4.93}, {"member": "Hf0.5Zr0.5O2", "note": "It was cut through a plane of cations, which left at least one face grooved or stepped, with its outer plane only partly filled. Its layers here are equal groups of cations in order of their heights as cut, and one may span two planes. It isn't the lowest form, as even at the crystal's own lattice a film that we count as having left this phase lies 0.15 J/m² lower in r²SCAN+rVV10.", "r²SCAN+rVV10": 3.87, "one-shot HSE06": 5.04}], "agreement": {"margin": 0.05, "one-shot HSE06 against r²SCAN+rVV10": {"on_each_member's_sign": {"agree": 3, "disagree": 0}, "on_each_pair's_order": {"agree": 3, "disagree": 0}, "mean_difference": 1.17, "mean_absolute_difference_as_percent_of_the_mean_size": 30.2, "mean_absolute_difference_in_changes_between_members_as_percent_of_their_mean_size": 11.5}}}, {"quantity": "the crystal's ionisation energy through the film's faces, as their mean, in eV", "methods_and_checks": ["Single points, in VASP unless another code is named, on r²SCAN+rVV10 structures that the learned potential PET-MAD searched, at 0 K with static nuclei. One-shot HSE06 is HSE06's energy and levels on r²SCAN+rVV10's orbitals, without self-consistency. The crystals' ionisation energies in HSE06, one-shot or self-consistent, against 9 from photoemission on oxides and GaN: 7% off on average (our mark is 10%), and 3 are too large in size; the changes between them are 71% off (mark 50%), and 24 of 27 go the right way. This missed our marks. A search with twice the effort, from another seed, found a lower form, by over 0.02 J/m², in 0 of 40 bare films that keep their phase. The largest gain was 0.00 J/m², or 0% of their mean surface energy. The records give the forms so found, but a film with no such start may have missed as much. One-shot gaps are wider than self-consistent ones by 10% in TiO2, 32% in CeO2, and within 5% of them in our other compounds that had both."], "members": [{"member": "HfO2", "note": "It was cut through a plane of cations, which left at least one face grooved or stepped, with its outer plane only partly filled. Its layers here are equal groups of cations in order of their heights as cut, and one may span two planes. It isn't the lowest form, as even at the crystal's own lattice a film that we count as having left this phase lies 0.15 J/m² lower in r²SCAN+rVV10.", "r²SCAN+rVV10": 7.87, "one-shot HSE06": 8.62}, {"member": "ZrO2", "note": "It was cut through a plane of cations, which left at least one face grooved or stepped, with its outer plane only partly filled. Its layers here are equal groups of cations in order of their heights as cut, and one may span two planes. It isn't the lowest form, as even at the crystal's own lattice a film that we count as having left this phase lies 0.15 J/m² lower in r²SCAN+rVV10.", "r²SCAN+rVV10": 7.68, "one-shot HSE06": 8.43}, {"member": "Hf0.5Zr0.5O2", "note": "It was cut through a plane of cations, which left at least one face grooved or stepped, with its outer plane only partly filled. Its layers here are equal groups of cations in order of their heights as cut, and one may span two planes. It isn't the lowest form, as even at the crystal's own lattice a film that we count as having left this phase lies 0.15 J/m² lower in r²SCAN+rVV10.", "r²SCAN+rVV10": 7.77, "one-shot HSE06": 8.53}], "agreement": {"margin": 0.05, "one-shot HSE06 against r²SCAN+rVV10": {"on_each_member's_sign": {"agree": 3, "disagree": 0}, "on_each_pair's_order": {"agree": 3, "disagree": 0}, "mean_difference": 0.753, "mean_absolute_difference_as_percent_of_the_mean_size": 9.7, "mean_absolute_difference_in_changes_between_members_as_percent_of_their_mean_size": 5.3}}}, {"quantity": "the mean strain of the free lattice, in per cent", "methods_and_checks": ["Single points, in VASP unless another code is named, on r²SCAN+rVV10 structures that the learned potential PET-MAD searched, at 0 K with static nuclei. One-shot HSE06 is HSE06's energy and levels on r²SCAN+rVV10's orbitals, without self-consistency. It hasn't been checked against measurements. A search with twice the effort, from another seed, found a lower form, by over 0.02 J/m², in 0 of 40 bare films that keep their phase. The largest gain was 0.00 J/m², or 0% of their mean surface energy. The records give the forms so found, but a film with no such start may have missed as much."], "members": [{"member": "HfO2", "note": "It was cut through a plane of cations, which left at least one face grooved or stepped, with its outer plane only partly filled. Its layers here are equal groups of cations in order of their heights as cut, and one may span two planes. It isn't the lowest form, as even at the crystal's own lattice a film that we count as having left this phase lies 0.15 J/m² lower in r²SCAN+rVV10.", "r²SCAN+rVV10": -0.14}, {"member": "ZrO2", "note": "It was cut through a plane of cations, which left at least one face grooved or stepped, with its outer plane only partly filled. Its layers here are equal groups of cations in order of their heights as cut, and one may span two planes. It isn't the lowest form, as even at the crystal's own lattice a film that we count as having left this phase lies 0.15 J/m² lower in r²SCAN+rVV10.", "r²SCAN+rVV10": -0.14}, {"member": "Hf0.5Zr0.5O2", "note": "It was cut through a plane of cations, which left at least one face grooved or stepped, with its outer plane only partly filled. Its layers here are equal groups of cations in order of their heights as cut, and one may span two planes. It isn't the lowest form, as even at the crystal's own lattice a film that we count as having left this phase lies 0.15 J/m² lower in r²SCAN+rVV10.", "r²SCAN+rVV10": -0.14}]}]}